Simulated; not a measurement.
{"formula": "FeRh2Zn", "space_group": "Fm-3m", "property": "magnetocrystalline anisotropy and orbital moments", "method": {"name": "r²SCAN with spin–orbit coupling, by second variation with a local stand-in for r²SCAN's exchange–correlation kernel in the spins' response", "program": "dft", "known_error": "We haven't tested its orbital moments against measurements."}, "notes": ["Orbital moments are means over a site's atoms, within atomic spheres, in second variation, and positive where parallel to the atom's spin.", "The finest k-mesh has 729 points, with 43 empty bands and a smearing of 0.1 eV.", "The remaining notes are on the crystal's structure and ground state.", "r²SCAN can give a metal moments that are too large, or that the real one lacks, and can choose the wrong order."], "structure": {"cell": {"a": 5.963}, "sites": [["Fe", "4a", 0, 0, 0], ["Rh", "8c", 0.25, 0.25, 0.25], ["Zn", "4b", 0.5, 0.5, 0.5]], "relaxed_in": "r²SCAN", "starting_structure": "a calculated one from the Open Quantum Materials Database"}, "values": {"anisotropy_constant_MJ_per_m3": null, "spin_magnetisation_T": 0.97, "orbital_moments_μB": {"spins along a": {"Fe": 0.05, "Rh": 0.022}}}, "ground_state": {"method": "r²SCAN", "program": "dft", "energy_above_hull_meV_per_atom": 0, "magnetic_order": "ferromagnetic"}, "notes_on_the_results": {"notes": ["Spin–orbit coupling is added to the collinear state by second variation. In r²SCAN the spin moments within atomic spheres are Fe 3.38, Rh 0.64, Zn −0.03 μB.", "The crystal and its order are cubic, so to second order in the coupling no direction is favoured. The fourth-order constant that is left isn't calculated. In a metal it is usually some hundredths of a MJ/m³, but can be much more where an atom has a large orbital moment."]}, "run_times": {"this_property": ["r²SCAN single point with force-theorem magnetic anisotropy (4 atoms, 9×9×9 k-mesh, spin-polarised): 17 s on 4 vCPUs (Intel Xeon)."]}}